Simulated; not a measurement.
{"formula": "BaAu2Ge2", "space_group": "I4/mmm", "property": "Bader charges", "method": {"name": "r²SCAN, with Bader's analysis of the density", "program": "our DFT code", "known_error": "In our tests on over 100 crystals, our DFT code's and VASP's mean charges of an element differed by 0.01 e in the median, and by about 0.3 e at most, in perchlorates, where our DFT code's match a calculation with all the electrons."}, "notes": ["A Bader charge is not an oxidation state: in a salt it's usually smaller, and in an alloy it also counts how the atoms share the space.", "Our own script averages the atoms' charges, and gives any maximum of the density on a bond between two like atoms of a non-metal or metalloid to those atoms.", "Electrons between the atoms, as in an electride, count as an atom's unless the density has a maximum there.", "The values leave out spin–orbit coupling."], "caution": "The crystal's structure or ground state is in some doubt; see the notes after the results.", "values": {"mean_charges_e": {"Ba": 1.34, "Au": -0.83, "Ge": 0.16}, "mean_basin_volumes_Å3": {"Ba": 25.8, "Au": 26.0, "Ge": 19.3}}, "structure": {"cell": {"a": 4.674, "c": 10.665}, "sites": [["Ba", "2a", 0, 0, 0], ["Au", "4e", 0, 0, 0.3641], ["Ge", "4d", 0, 0.5, 0.25]], "relaxed_in": "r²SCAN", "starting_structure": "a calculated one from the Alexandria database"}, "ground_state": {"method": "r²SCAN", "program": "our DFT code", "energy_above_hull_meV_per_atom": 47, "magnetic_order": "none"}, "notes_on_the_results": {"notes": ["The remaining notes are on the crystal's structure and ground state.", "Another structure of this formula, one built by analogy with a form of BaAu₂Sn₂, in space group P4/nmm, lies 39 meV per atom below the crystal."]}, "run_times": {"this_property": ["Our DFT code, r²SCAN single point with Bader charges (5 atoms, 864 k-points): 21 s on 4 vCPUs (Intel Xeon)."]}}